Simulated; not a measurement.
{"formula": "BaNi2Al2", "space_group": "P4/nmm", "property": "relaxed structure and formation energy", "method": {"name": "r²SCAN", "program": "dft", "known_error": "On alloys and other crystals with few anions or none in our tests, it missed measured formation enthalpies by 0.05 eV per atom and volumes by 1.5% on average. Its competing phases and elements may have used any of our builds. Put on one zero, their energies agreed within 0.13 meV per atom in nine of ten, but about one magnetic run in fifty ended in another state."}, "notes": ["The hull is built from a list of measured and predicted phases of these elements, in the same method. Most of those were relaxed by a learned potential and then loosely by DFT, which in a few left the potential's cell as it was.", "In our tests the cohesive energies of 22 transition metals missed by 0.4 eV per atom on average, and a compound carries its elements' errors in proportion.", "The states at the Fermi level are averaged over about 0.1 eV.", "A label such as Ni1 counts that element's sites, in the structure's order.", "The formation energy is relative to bcc Ba, ferromagnetic fcc Ni and fcc Al.", "Our list of phases has no other structure of this formula, so none was compared."], "caution": "Some of these results are doubtful; see the notes after them.", "values": {"formation_energy_eV_per_atom": -0.236, "energy_above_hull_meV_per_atom": 305, "cohesive_energy_eV_per_atom": 3.94, "band_gap_eV": 0.0, "states_at_fermi_level_per_eV_per_atom": 0.57, "unenhanced_sommerfeld_coefficient_mJ_per_K2_per_mol_of_atoms": 1.35, "density_g_per_cm3": 5.04, "volume_Å3_per_atom": 20.34, "magnetic_order": "none", "dimensions_of_bonding": 3, "is_polar": false, "nearest_neighbours_Å": {"Ni–Al": 2.34, "Ba–Ni": 3.39}, "neighbours": {"Ba": "8 Ni (4 at 3.39 and 4 at 3.59 Å) and 8 Al (4 at 3.48 and 4 at 3.59 Å)", "Ni1": "4 Al at 2.34 Å, 4 Ni at 2.95 Å and 4 Ba at 3.59 Å", "Ni2": "4 Al at 2.43 Å and 4 Ba at 3.39 Å", "Al1": "4 Ni at 2.43 Å, 4 Al at 2.95 Å and 4 Ba at 3.59 Å", "Al2": "4 Ni at 2.34 Å and 4 Ba at 3.48 Å"}, "lowest_mixture_of_other_formulas": [{"formula": "NiAl", "space_group": "Pm-3m", "share_of_atoms": 0.8, "formation_energy_eV_per_atom": -0.676, "structure_is_from": "the Materials Project"}, {"formula": "Ba", "share_of_atoms": 0.2}], "energy_above_that_mixture_meV_per_atom": 305}, "structure": {"origin_choice": 2, "cell": {"a": 4.172, "c": 11.684}, "sites": [["Ba", "2c", 0.25, 0.25, 0.2495], ["Ni", "2a", 0.75, 0.25, 0], ["Ni", "2c", 0.25, 0.25, 0.6072], ["Al", "2b", 0.75, 0.25, 0.5], ["Al", "2c", 0.25, 0.25, 0.9086]], "relaxed_in": "r²SCAN", "before_relaxation": {"source": "a guess, made by putting other elements into a known structure and scaling its cell", "space_group": "P4/nmm", "origin_choice": 2, "cell": {"a": 4.368, "c": 10.146}, "sites": [["Ba", "2c", 0.25, 0.25, 0.2448], ["Ni", "2a", 0.75, 0.25, 0], ["Ni", "2c", 0.25, 0.25, 0.6316], ["Al", "2b", 0.75, 0.25, 0.5], ["Al", "2c", 0.25, 0.25, 0.8773]]}}, "notes_on_the_results": {"notes": ["DFT reaches this structure both by itself and after a learned potential has taken the relaxation's first steps. No distortion of lower symmetry was looked for, except any that an order of spins or orbitals brings, so the crystal may be unstable against one.", "The crystal's relaxation moved far from the starting structure.", "No lower state came from starting with parallel or opposed spins."]}, "run_times": {"relaxation_and_ground_state": ["The learned potential PET-OMat, first guess at the structure, which DFT may not use (10 atoms): 10 s on 4 vCPUs (AMD EPYC).", "r²SCAN single point, 9 runs: from 8 s (10 atoms, 144 k-points, light settings) to 28 s (20 atoms, 72 k-points, spin-polarised, light settings) on 4 vCPUs (AMD EPYC), summing to 2.2 min.", "r²SCAN single point, 2 runs (20 atoms, 72 k-points, spin-polarised, light settings): 12 to 21 s each on 16 vCPUs (AMD EPYC).", "r²SCAN relaxation, 2 runs (10 atoms, 196 k-points): 7 s (2 steps) and 11 s (6 steps) on 16 vCPUs (AMD EPYC).", "r²SCAN relaxation, 3 runs (10 atoms): from 12 s (100 k-points, 4 steps) to 33 s (72 k-points, spin-polarised, 9 steps) on 4 vCPUs (AMD EPYC), summing to 65 s.", "r²SCAN single point with band energies (10 atoms, 256 k-points, bands at 121 k-points): 8 s on 16 vCPUs (AMD EPYC).", "Together these used 30 vCPU-minutes."]}}